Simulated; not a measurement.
{"formula": "Zr2TcRu", "space_group": "Fm-3m", "property": "Bader charges", "method": {"name": "r²SCAN, with Bader's analysis of the density", "program": "our DFT code", "known_error": "In our tests on over 100 crystals, our DFT code's and VASP's mean charges of an element differed by 0.01 e in the median, and by about 0.3 e at most, in perchlorates, where our DFT code's match a calculation with all the electrons."}, "notes": ["A Bader charge is not an oxidation state: in a salt it's usually smaller, and in an alloy it also counts how the atoms share the space.", "Our own script averages the atoms' charges, and gives any maximum of the density on a bond between two like atoms of a non-metal or metalloid to those atoms.", "Electrons between the atoms, as in an electride, count as an atom's unless the density has a maximum there."], "values": {"mean_charges_e": {"Zr": 1.45, "Tc": -1.31, "Ru": -1.59}, "mean_basin_volumes_Å3": {"Zr": 13.3, "Tc": 21.3, "Ru": 21.8}}, "structure": {"cell": {"a": 6.531}, "sites": [["Zr", "8c", 0.25, 0.25, 0.25], ["Tc", "4a", 0, 0, 0], ["Ru", "4b", 0.5, 0.5, 0.5]], "relaxed_in": "r²SCAN", "starting_structure": "a calculated one from the Materials Project"}, "ground_state": {"method": "r²SCAN", "program": "our DFT code", "energy_above_hull_meV_per_atom": 0, "magnetic_order": "none"}, "run_times": {"this_property": ["Our DFT code, r²SCAN single point with Bader charges (4 atoms, 15×15×15 k-mesh): 6 s on 4 vCPUs (AMD EPYC)."]}}